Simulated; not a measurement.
{"formula": "Sr2CuO2(CO3)", "space_group": "I4/m", "property": "surface energy and band edges", "of": {"face": "(1 0 1)", "terminations": ["Cu2O2, with O at 0.54 Å beneath it as cut", "O, with 2 Sr at 0.37 Å, O at 0.77 Å and O3C at 1.15 Å beneath it as cut"]}, "method": {"name": "r²SCAN on a slab, with HSE06 for the band edges that are marked so", "program": "dft", "known_error": "Magnets with a gap are untested, and on ten faces of other crystals ionisation energies were on average 0.8 eV too low in r²SCAN and 0.4 eV off in HSE06, and up to 1.7 and 1.1 too low."}, "notes": ["The slab was started in the crystal's magnetic order, and no other was tried at the face.", "The band edges are the crystal's own, and leave out the face's states in the gap, which either side may hold.", "The moments are sizes, for each element's outermost atoms, however deep those lie. Each is within a sphere whose radius is about 0.4 of its atom's shortest bond, so a change in that bond at the face changes the value by that alone.", "The cut breaks 18.2 Sr–O (2.50 to 2.90 Å) and 3.0 Cu–O (1.95 Å) bonds per nm², besides 3.0 Cu–O (2.71 Å) and 1.5 Sr–O (3.36 Å) contacts, for the two new faces together.", "The slab's two sides differ, so its energy and stress are their means, and any pair of numbers is in the order of the terminations.", "The slab's atoms weren't shaken in DFT, so any distortion that orders the orbitals at the face may have been missed. In our tests with a U on six faces whose ions have a choice of orbitals, shaking lowered two surface energies, by 12 and 23%.", "The slab is bare and stoichiometric. A learned potential (PET-OMat) chose its cut and starting positions, from which r²SCAN relaxed it, with its middle held. A reconstruction may have been missed.", "The remaining notes are on the crystal's structure and ground state.", "r²SCAN can choose the wrong magnetic order, or give one to a crystal that really has none."], "caution": "Some of these results are doubtful; see the notes after them.", "structure": {"cell": {"a": 7.788, "c": 15.051}, "sites": [["Sr", "4e", 0, 0, 0.1284], ["Sr", "4e", 0, 0, 0.3518], ["Sr", "8g", 0, 0.5, 0.1356], ["Cu", "8f", 0.25, 0.25, 0.25], ["C", "8h", 0.2447, 0.2642, 0], ["O", "8h", 0.0783, 0.266, 0], ["O", "16i", 0.0001, 0.2499, 0.2397], ["O", "16i", 0.1744, 0.2367, 0.4258]], "relaxed_in": "r²SCAN", "starting_structure": "a calculated one from the Materials Project", "slab": {"atoms": 108, "thickness_A": 20.8, "surface_cell": {"a": 7.79, "b": 9.33, "gamma": 114.7}}}, "values": {"mean_surface_energy_J_per_m2": 0.79, "ionisation_energy_eV": [4.81, 3.39], "electron_affinity_eV": [4.27, 2.85], "ionisation_energy_hse06_eV": [5.19, 4.57], "electron_affinity_hse06_eV": [2.43, 1.81], "empty_surface_states_below_conduction_bottom_eV": 0.4, "mean_tensile_surface_stress_averaged_over_directions_N_per_m": 1.3, "outer_atoms_move_out_from_slab_middle_A": [{"O": 0.14, "Cu": 0.07}, {"O": 0.04}], "moment_within_spheres_of_topmost_atoms_μB": [{"Cu": 0.46}, {"Cu": 0.48}], "their_moment_within_spheres_in_the_crystal_μB": [{"Cu": 0.5}, {"Cu": 0.5}]}, "ground_state": {"method": "r²SCAN", "program": "dft", "energy_above_hull_meV_per_atom": 23, "magnetic_order": "antiferromagnetic"}, "notes_on_the_results": {"notes": ["The slab has a gap of at most 0.2 eV. That may be because its faces have states of their own or charge passes between them, but also because its d or f electrons have filled other orbitals than in the crystal, so all its values are doubtful.", "HSE06 changes the step in potential across the face by 0.7 eV, far more than usual, so its band edges are less sure.", "Another cut of this face, which the learned potential puts about as low or lower, wasn't calculated to the end or failed a check.", "The remaining notes are on the crystal's structure and ground state.", "The crystal's relaxation began in space group I-4 with 36 atoms in the primitive cell, and ended within 0.03 Å of the higher symmetry of space group I4/m.", "Without a U, the gap in r²SCAN of a compound with moments on an open d shell can be several times too narrow."]}, "run_times": {"this_property": ["The learned potential PET-OMat, first guess at the structure, which DFT may not use (36 atoms): 14 s on 4 vCPUs (AMD EPYC).", "The learned potential PET-OMat, screening and relaxations of candidate slabs, 5 runs: from 9 s (at most 96 atoms) to 18 min (at most 200 atoms, 11 faces) on 16 vCPUs (Intel Xeon), summing to 33 min.", "r²SCAN relaxation in a fixed cell, 9 runs (spin-polarised, cell with vacuum): from 2.2 min (72 atoms, 9 k-points, 6 steps) to 13 min (108 atoms, 6 k-points, 20 steps) on 16 vCPUs (AMD EPYC), summing to 52 min.", "r²SCAN single point, 19 runs (spin-polarised): from 56 s (72 atoms, 6 k-points, cell with vacuum) to 15 min (180 atoms, 12 k-points, cell with vacuum) on 16 vCPUs (AMD EPYC), summing to 78 min.", "r²SCAN single point, 3 runs (180 atoms, spin-polarised, cell with vacuum): from 7.8 min (12 k-points) to 18 min (30 k-points) on 32 vCPUs, summing to 39 min.", "r²SCAN single point with band energies, 6 runs (spin-polarised): from 16 s (36 atoms, 16 k-points, bands at 1 k-point) to 20 min (180 atoms, 12 k-points, bands at 14 k-points, cell with vacuum) on 16 vCPUs, summing to 53 min.", "HSE06 single point with band energies (36 atoms, 16 k-points, bands at 1 k-point, spin-polarised): 2.0 min on 16 vCPUs (AMD EPYC).", "HSE06 single point, 3 runs (72 atoms, spin-polarised, cell with vacuum): from 6.8 min (6 k-points) to 10 min (9 k-points) on 16 vCPUs (AMD EPYC), summing to 26 min.", "Together these used 86 vCPU-hours.", "These runs were for 5 cuts of its faces together."]}}